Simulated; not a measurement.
{"formula": "FeP4", "space_group": "P2_1/c", "property": "relaxed structure and ground state", "method": {"name": "PBEsol", "program": "dft", "in_general": "The crystal is relaxed with density functional theory in a plane-wave PAW code, using PBEsol, a GGA functional, with spin. DFT starts from a learned potential's guess (PET-MAD or PET-OMat) where that lies near the starting structure, and from the starting structure too where the guess goes far. A few collinear magnetic orders are tried wherever a moment survives, and the relaxation keeps the starting symmetry unless such an order lowers it. All this is at 0 K, for perfectly ordered crystals, without zero-point energy, spin–orbit coupling, a Hubbard U or long-range dispersion forces."}, "structure": {"cell": {"a": 4.569, "b": 13.553, "c": 6.942, "beta": 101.48}, "sites": [["Fe", "2a", 0, 0, 0], ["Fe", "4e", 0.1419, 0.1704, 0.3818], ["P", "4e", 0.0671, 0.7251, 0.8647], ["P", "4e", 0.1922, 0.5545, 0.2502], ["P", "4e", 0.2615, 0.6121, 0.6939], ["P", "4e", 0.3429, 0.1068, 0.147], ["P", "4e", 0.3669, 0.0564, 0.5696], ["P", "4e", 0.4927, 0.2201, 0.9681]], "relaxed_in": "PBEsol", "starting_structure": "a calculated one from the Materials Project", "before_relaxation": {"space_group": "P2_1/c", "cell": {"a": 4.608, "b": 13.618, "c": 6.985, "beta": 101.53}, "sites": [["Fe", "2a", 0, 0, 0], ["Fe", "4e", 0.1422, 0.1695, 0.3813], ["P", "4e", 0.0733, 0.7249, 0.8643], ["P", "4e", 0.1967, 0.5535, 0.2505], ["P", "4e", 0.264, 0.613, 0.6954], ["P", "4e", 0.3458, 0.1073, 0.1465], ["P", "4e", 0.3687, 0.0559, 0.5707], ["P", "4e", 0.4926, 0.2193, 0.9687]]}}, "values": {"volume_Å3_per_atom": 14.04, "density_g_per_cm3": 4.25, "formation_energy_eV_per_atom": -0.49, "band_gap_eV": 0.9, "least_direct_gap_eV": 0.94, "magnetic_order": "none"}, "notes_on_the_results": {"notes": ["Relaxed FeP₄: space group P2_1/c, 30 atoms in the primitive cell, 14.04 Å³ per atom, 4.25 g/cm³", "Neighbours: Fe1 and Fe2 have 6 P at 2.15 to 2.29 Å [FeP₆ octahedron, angles 77 to 103°]. P1, P2 and P4 have 2 P at 2.17 to 2.24 Å and 2 Fe at 2.20 to 2.29 Å. P3, P5 and P6 have 1 Fe at 2.15 to 2.22 Å and 3 P at 2.17 to 2.28 Å. The shortest Fe–Fe distance is 3.48 Å.", "Formation energy: −0.490 eV per atom, from hcp Fe (space group P6_3/mmc, antiferromagnetic in PBEsol, unlike the real metal; PBEsol puts this form 37 meV per atom lower than bcc Fe) and black P (space group Cmce; measured enthalpies usually start from red P or else from white P, which lies higher).", "Magnetism: no moments survive from a start with parallel spins.", "Band gap (PBEsol): 0.90 eV, indirect, from a point near k = (0.19, 0, −0.41) to a point near k = (0.19, 0, −0.26). At their nearest, the two edges' k-points lie 0.14 Å⁻¹ apart. The least direct gap is 0.94 eV, at a point near k = (0.22, 0, −0.33). Here k is in the reciprocal axes of the conventional cell."]}, "run_times": {"this_calculation": ["The learned potential PET-OMat, first guess at the structure, which DFT may not use (30 atoms): 12 s on 4 vCPUs (AMD EPYC).", "PBEsol single point (30 atoms, 20 k-points, spin-polarised): 30 s on 4 vCPUs (AMD EPYC).", "PBEsol single point, 2 runs (30 atoms, 96 k-points): 10 to 28 s each on 16 vCPUs.", "PBEsol relaxation (30 atoms, 56 k-points, 6 steps): 25 s on 16 vCPUs (Intel Xeon).", "PBEsol single point with band energies, 3 runs (30 atoms, 56 k-points): from 27 s (bands at 125 k-points) to 35 s (bands at 10 k-points) on 16 vCPUs (Intel Xeon), summing to 97 s.", "Together these used 45 vCPU-minutes."]}}